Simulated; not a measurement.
{"formula": "C12H32CuF2N4O4", "space_group": "P-1", "property": "magnetic ground state among collinear orders", "method": {"name": "r²SCAN+rVV10", "program": "dft", "known_error": "On insulators without a U in our tests, it told rightly whether a magnet has a net moment or is an antiferromagnet in 124 of 135, missed measured ordered moments by 0.4 μB on average, and gave an order to 9 of 22 that really have none. Its competing phases and elements may have used any of our builds. Put on one zero, their energies agreed within 0.13 meV per atom in nine of ten, but about one magnetic run in fifty ended in another state."}, "notes": ["The moments are spins alone, and a site's is that within a sphere whose radius is about 0.4 of its atom's shortest bond.", "A label such as N1 counts that element's sites, in the structure's order.", "Without a U, the gap in r²SCAN+rVV10 of a compound with moments on an open d shell can be several times too narrow."], "caution": "Some of these results are doubtful; see the notes after them.", "values": {"magnetic_order": "ferromagnetic", "kind_of_order_is_decided_in_this_method": false, "net_moment_μB_per_formula_unit": 1.0, "magnetisation_T": 0.028, "site_moments_μB": {"N1": 0.04, "N2": 0.04, "Cu": 0.59}, "list_of_orders": [{"order": "spins opposed in none of the Cu–Cu pairs at 7.01 Å, all at 7.03 Å and none at 9.85 Å", "energy_meV_per_magnetic_atom": -0.1}, {"order": "spins opposed in all of the Cu–Cu pairs at 7.01 Å, all at 7.03 Å and none at 9.85 Å", "energy_meV_per_magnetic_atom": -0.1}, {"order": "spins opposed in none of the Cu–Cu pairs at 7.01 Å, none at 7.03 Å and all at 9.85 Å", "energy_meV_per_magnetic_atom": 0.0}, {"order": "spins opposed in all of the Cu–Cu pairs at 7.01 Å, none at 7.03 Å and all at 9.85 Å", "energy_meV_per_magnetic_atom": 0.0}, {"order": "parallel spins", "energy_meV_per_magnetic_atom": 0}]}, "structure": {"cell": {"a": 7.008, "b": 7.029, "c": 9.853, "alpha": 108.34, "beta": 93.48, "gamma": 112.21}, "sites": [["N", "2i", 0.0913, 0.8935, 0.1487], ["N", "2i", 0.1383, 0.8462, 0.8586], ["H", "2i", 0.0352, 0.2501, 0.8597], ["H", "2i", 0.0572, 0.2044, 0.482], ["H", "2i", 0.1385, 0.663, 0.6452], ["H", "2i", 0.1463, 0.0264, 0.6541], ["H", "2i", 0.1712, 0.7334, 0.8894], ["H", "2i", 0.1419, 0.5698, 0.2592], ["H", "2i", 0.202, 0.9506, 0.367], ["H", "2i", 0.2105, 0.848, 0.12], ["H", "2i", 0.232, 0.5705, 0.4307], ["H", "2i", 0.2819, 0.9721, 0.8684], ["H", "2i", 0.2969, 0.3196, 0.1367], ["H", "2i", 0.3673, 0.4453, 0.7645], ["H", "2i", 0.3874, 0.6698, 0.0186], ["H", "2i", 0.4369, 0.3291, 0.4392], ["H", "2i", 0.4864, 0.1834, 0.273], ["H", "2i", 0.486, 0.7299, 0.1826], ["Cu", "1a", 0, 0, 0], ["C", "2i", 0.0021, 0.1168, 0.3638], ["C", "2i", 0.0338, 0.7278, 0.7024], ["C", "2i", 0.1682, 0.0425, 0.3042], ["C", "2i", 0.172, 0.4681, 0.3145], ["C", "2i", 0.3419, 0.3997, 0.2573], ["C", "2i", 0.3727, 0.2405, 0.3222], ["O", "2i", 0.4685, 0.4053, 0.7063], ["O", "2i", 0.4633, 0.7956, 0.1119], ["F", "2i", 0.2282, 0.4964, 0.8687]], "relaxed_in": "r²SCAN+rVV10", "starting_structure": "a measured one from the Crystallography Open Database"}, "ground_state": {"method": "r²SCAN+rVV10", "program": "dft", "energy_above_hull_meV_per_atom": 94}, "notes_on_the_results": {"notes": ["By their coarse meshes of k-points, the list's energies can be several meV off.", "The magnetic order is undecided, since the lowest states are too close to rank with confidence. One of them has opposed spins and no net moment, and the values are for another. The spins lie 7.0 Å or more apart and hardly couple, so they would be paramagnetic at all but the lowest temperatures.", "This is the lowest state found from nine collinear starts. The list's distances and energies, per Cu, are from rougher runs with fewer k-points, on the structure relaxed from parallel spins. With the full k-points, and relaxed only where that promised a gain, the best other state lies within 0.1 meV per Cu of it. The list leaves out further states, from 0.0 up."]}}